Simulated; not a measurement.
{"formula": "CsCu2I3", "space_group": "Cmcm", "property": "relaxed structure and ground state", "method": {"name": "revPBE+D3", "program": "dft", "in_general": "The crystal is relaxed with density functional theory in a plane-wave PAW code, using revPBE+D3, with spin. That is revPBE, a GGA functional, with the D3(BJ) correction for dispersion forces. DFT starts from a learned potential's guess (PET-MAD or PET-OMat) where that lies near the starting structure, and from the starting structure too where the guess goes far. A few collinear magnetic orders are tried wherever a moment survives, and the relaxation keeps the starting symmetry unless such an order lowers it. All this is at 0 K, for perfectly ordered crystals, without zero-point energy, spin–orbit coupling or a Hubbard U.", "caveats": ["Spin–orbit coupling, which is left out, may narrow this gap. In our tests on 207 iodides, pooled over methods from PBE and r²SCAN to hybrids and G₀W₀, it took 0.2 eV off the gap in the median, and up to 0.5."]}, "values": {"volume_Å3_per_atom": 33.41, "density_g_per_cm3": 5.31, "formation_energy_eV_per_atom": -0.501, "band_gap_eV": 1.99, "least_direct_gap_eV": 1.99, "magnetic_order": "none"}, "structure": {"cell": {"a": 10.354, "b": 12.986, "c": 5.964}, "sites": [["Cs", "4c", 0, 0.1578, 0.25], ["Cu", "8e", 0.3715, 0, 0], ["I", "4c", 0, 0.6339, 0.25], ["I", "8g", 0.2258, 0.8788, 0.25]], "relaxed_in": "revPBE+D3", "starting_structure": "a measured one from the Crystallography Open Database", "before_relaxation": {"space_group": "Cmcm", "cell": {"a": 10.548, "b": 13.172, "c": 6.097}, "sites": [["Cs", "4c", 0, 0.1722, 0.25], ["Cu", "8e", 0.351, 0, 0], ["I", "4c", 0, 0.6204, 0.25], ["I", "8g", 0.217, 0.881, 0.25]]}}, "measured": ["Measured at an unlisted temperature: a = 10.548 Å, b = 13.172 Å and c = 6.097 Å (Jiang et al., RSC Advances, 2023; COD 7246302). The relaxed volume is 5.3% smaller. In the measured cell, the relaxed fractional coordinates put every atom within 0.22 Å of its measured place. One Cu atom's 3 nearest Cu in the measured crystal lie at a mean of 3.08 Å, and in the relaxed one the same atoms lie at a mean of 2.87 Å. Either the calculation or the measurement may be at fault, since published coordinates are often much less sure than the cell."], "notes_on_the_results": {"notes": ["Relaxed CsCu₂I₃: space group Cmcm, 12 atoms in the primitive cell, 33.41 Å³ per atom, 5.31 g/cm³", "Neighbours: Cs has 10 I at 3.82 to 4.31 Å. Cu has 4 I (2 at 2.64 and 2 at 2.65 Å) and 3 Cu (1 at 2.66 and 2 at 2.98 Å) [CuI₄ tetrahedron, angles 102 to 120°]. I1 has 4 Cu at 2.65 Å and 2 Cs at 4.03 Å. I2 has 2 Cu at 2.64 Å (69° apart) and 4 Cs (2 at 3.82, 1 at 4.04 and 1 at 4.31 Å).", "DFT ends in this structure both from the starting structure and from a learned potential's guess.", "Formation energy: −0.501 eV per atom, from bcc Cs (space group Im-3m), fcc Cu (space group Fm-3m) and solid I₂ (space group Cmce).", "Magnetism: no moments survive from a start with parallel spins.", "Band gap (revPBE+D3): 1.99 eV, direct, at Γ. Spin–orbit coupling, which is left out, may narrow this gap. In our tests on 207 iodides, pooled over methods from PBE and r²SCAN to hybrids and G₀W₀, it took 0.2 eV off the gap in the median, and up to 0.5."]}, "run_times": {"this_calculation": ["revPBE+D3 single point, 3 runs (12 atoms): from 9 s (24 k-points, spin-polarised) to 12 s (120 k-points) on 4 vCPUs (AMD EPYC), summing to 30 s.", "revPBE+D3 relaxation, 2 runs (12 atoms, 7 steps): 16 s (24 k-points) and 16 s (16 k-points) on 4 vCPUs (AMD EPYC).", "revPBE+D3 single point with band energies, 2 runs (12 atoms, 24 k-points): 6 s (bands at 4 k-points) and 17 s (bands at 33 k-points) on 4 vCPUs.", "s-dftd3, D3 dispersion energies at several volumes (12 atoms): 2 s on 4 vCPUs (AMD EPYC).", "Together these used 5.8 vCPU-minutes."]}}